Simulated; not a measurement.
{"material": "A free film of polar orthorhombic (Pca2₁) Hf0.5Zr0.5O2 with (100) faces, 2 layers of cations thick, at its crystal's own lattice, with 2 × (O replaced by 2 F) on each face of the cell", "series": ["A free film of polar orthorhombic (Pca2₁) Hf0.5Zr0.5O2 with (100) faces, 2 layers of cations thick, at its crystal's own lattice, with both faces ended alike. What changes is the ending.", "A free film of polar orthorhombic (Pca2₁) Hf0.5Zr0.5O2 with (100) faces, at its crystal's own lattice, with 2 × (O replaced by 2 F) on each face of the cell. What changes is the thickness.", "A free film of a compound in the phase polar orthorhombic (Pca2₁) with (100) faces, 2 layers of cations thick, at its crystal's own lattice, with 2 × (O replaced by 2 F) on each face of the cell. What changes is the compound.", "A free film of Hf0.5Zr0.5O2 with faces that come from the fluorite cube's {100}, 2 layers of cations thick, at its crystal's own lattice, with 2 × (O replaced by 2 F) on each face of the cell. What changes is the phase and its face."], "method": "Plane-wave PAW DFT in VASP 6.6.1, with static nuclei and a 600 eV cutoff, on a neutral periodic film of Zr2Hf2F8O4 with 14 Å of vacuum and a dipole correction. It was cut from the crystal's r²SCAN+rVV10 structure (indexed on a cell of 5.248, 5.039 and 5.061 Å at 90.0°, 90.2° and 90.0°), with a face of 5.039 × 5.061 Å at 90.0°. Hf and Zr fill alternate planes, which cross the film. Energies are on a 2×2 k-mesh that is shifted off Γ. Levels are on a 2×2 one with Γ, which can miss a band's edge, and so are HSE06's energies, as differences from r²SCAN+rVV10's. One-shot HSE06 is HSE06's energy and levels on r²SCAN+rVV10's orbitals, without self-consistency. There is no vibrational energy, substrate or electrode. The learned potential PET-MAD, with an electrostatic term of ours, relaxed 1038 arrangements of a face on 1 cut of the crystal, with the inside held, and then 12 whole films. It also relaxed 1 start made from the forms that like films take at another thickness or strain, in a smaller cell or in a like compound, or from its own with Hf and Zr exchanged. With steps from PET-MAD, r²SCAN+rVV10 relaxed 2 structures, and this is the lowest that keeps the phase. The others ended -0.73 eV from it. No larger cell was searched, and no other phase unless this film or a like one fell into it. Every atom was free, with no symmetry. The other functionals' values are single points on that structure and on its crystal's. By our own marks, a film keeps its phase if at most a twentieth of its middle layers' bonds break, as few are new, and as vectors they lie within 0.35 Å of the crystal's on average. A bond that moves by over 1.2 Å counts as broken.", "known_errors": ["We have no measured energy for this sort of ending.", "The crystals' ionisation energies in HSE06, one-shot or self-consistent, against 9 from photoemission on oxides and GaN: 7% off on average (our mark is 10%), and 3 are too large in size; the changes between them are 71% off (mark 50%), and 24 of 27 go the right way. This missed our marks.", "A search with twice the effort, from another seed, found a lower form, by over 0.02 J/m², in 3 of 34 films with an ending or moved ions that keep their phase. The largest gain was 0.09 J/m², or 8% of their mean surface energy.", "The records give the forms so found, but a film with no such start may have missed as much.", "In PBEsol, Quantum ESPRESSO's energies for each area differ from VASP's by 1.1% on average, in 82 of our bare films.", "On average over the 306 of our bare Hf0.5Zr0.5O2 films that had both, one-shot HSE06 differs from self-consistent HSE06 by 0.2% in the energy for each area, +0.05 eV (+0.6%) in the ionisation energy and +0.13 eV (+2.4%) in the gap."], "doubts": ["Some of these results are doubtful; see the notes after them."], "thickness_at_the_crystal's_density_nm": 0.52, "r²SCAN+rVV10_phase": "Of the 14 bonds that its middle has as cut, it has broken 0, and it has made 0 new. As vectors they lie 0.11 Å from the crystal's. The coordination there is 6.6. So it keeps its phase. It is only metastable, as another film that was found lies 0.73 eV a cell (182 meV per cation) lower in r²SCAN+rVV10, at the same lattice. Of the 14 bonds that that one's middle has as cut, it has broken 2, and it has made 0 new. As vectors they lie 0.55 Å from the crystal's. The coordination there is 6.9. So it has left its phase, as it was cut.", "energies": {"about": "The film's energy over that of its crystal and the gases, for the area of its two faces, so it's their mean. The cell takes up 8 HF and gives off 4 H2O, as free molecules at 0 K.", "surface_energy_J_per_m2": {"r²SCAN+rVV10": -1.106, "r²SCAN": -1.238, "PBEsol": -1.026, "LDA": -1.155, "one-shot HSE06": -1.089, "HSE06": -1.094}, "the_compound's_usual_phase": "monoclinic (P2₁/c)", "the_film's_energy_over_that_phase's_crystal_and_the_gases_meV_per_cation": {"r²SCAN+rVV10": -841.3, "r²SCAN": -930.4, "PBEsol": -761.1, "LDA": -875.6, "one-shot HSE06": -800.2, "HSE06": -803.9}, "its_own_crystal's_part_of_that_meV_per_cation": {"r²SCAN+rVV10": 38.7, "r²SCAN": 54.6, "PBEsol": 55.2, "LDA": 43.3, "one-shot HSE06": 66.1, "HSE06": 66.5}, "coverage": "7.84 × (O replaced by 2 F) per nm²", "energy_of_the_change_from_the_bare_film_eV": {"for": "each (O replaced by 2 F)", "r²SCAN+rVV10": -2.182, "r²SCAN": -2.094, "PBEsol": -1.885, "LDA": -2.205, "one-shot HSE06": -1.863, "HSE06": -1.866, "methods_agree_on_the_sign": "yes"}}, "r²SCAN+rVV10_stress": {"about": "The film's stress beyond its crystal's, as the mean of its two faces. It's positive where a face would shrink, and x is along the cell's first axis.", "surface_stress_N_per_m": {"xx": 0.43, "yy": -0.42, "xy": 0.61}}, "r²SCAN+rVV10_polarisation": {"the_crystal's_bound_charge_by_formal_charges": "0.04 e on each face of the cell (3 μC/cm²), positive on the top", "cations'_mean_shift_against_the_anions_along_x_y_and_the_normal_A": {"in_the_crystal": [0.0, -0.288, 0.015], "in_the_film's_middle": [-0.008, -0.296, 0.005]}, "about_that_shift": "The film's is only rough, and can be about 0.1 Å off. It's taken from the anions that are bonded to its middle cations, so it weighs them unevenly and takes in the next layers too."}, "levels_eV": {"the_top's_vacuum_over_the_bottom's": {"r²SCAN+rVV10": 0.07, "r²SCAN": 0.07, "PBEsol": 0.07, "LDA": 0.06, "HSE06": 0.05}, "about_the_edges": "Against the vacuum beside each face. The film's own edges are its last filled and first empty levels, wherever in the film they lie. The crystal's edges are those of the bulk, placed by the mean potential at the middle layers' cations, so they leave out surface states and confinement.", "the_film's_own_edges": {"r²SCAN+rVV10": {"top": {"ionisation_energy": 9.78, "electron_affinity": 4.76}, "bottom": {"ionisation_energy": 9.72, "electron_affinity": 4.69}, "gap": 5.03}, "one-shot HSE06": {"top": {"ionisation_energy": 10.58, "electron_affinity": 4.26}, "bottom": {"ionisation_energy": 10.51, "electron_affinity": 4.19}, "gap": 6.32}, "HSE06": {"top": {"ionisation_energy": 10.69, "electron_affinity": 4.45}, "bottom": {"ionisation_energy": 10.64, "electron_affinity": 4.4}, "gap": 6.24}}, "the_crystal's_edges": {"r²SCAN+rVV10": {"top": {"ionisation_energy": 9.68, "electron_affinity": 5.19}, "bottom": {"ionisation_energy": 9.61, "electron_affinity": 5.13}, "gap": 4.49}, "one-shot HSE06": {"top": {"ionisation_energy": 10.43, "electron_affinity": 4.72}, "bottom": {"ionisation_energy": 10.36, "electron_affinity": 4.66}, "gap": 5.71}, "HSE06": {"top": {"ionisation_energy": 10.55, "electron_affinity": 4.93}, "bottom": {"ionisation_energy": 10.49, "electron_affinity": 4.88}, "gap": 5.62}}}, "r²SCAN+rVV10_structure": {"about": "Coordinations are Hoppe's effective ones, with their weighted bond lengths. An anion's charge is Bader's, with its hydrogens'. A face's anions are those down to 1.2 Å under its outer layer of cations.", "space_group_within_0.05_A": "P1", "its_cut_leaves_two_like_faces": true, "the_crystal": {"coordination": 6.8, "bond_A": 2.139, "bader_charge_e": 2.67, "anions": ["4 O on 3 cations at 2.11 Å, -1.33 e", "4 O on 4 cations at 2.18 Å, -1.34 e"]}, "layers_of_cations_from_the_top": {"coordination": [6.7, 6.6], "bond_A": [2.095, 2.091], "bader_charge_e": [2.76, 2.76]}, "spacings_between_them_A": [2.669], "their_changes_from_the_crystal's_percent": [1.7], "each_face's_anions_and_any_foreign_ones_inside": {"top": ["1 F on 1 cation at 1.90 Å, -0.67 e", "3 F on 2 cations at 2.09 Å, -0.73 e", "1 O on 3 cations at 2.11 Å, -1.32 e"], "bottom": ["1 F on 1 cation at 1.89 Å, -0.66 e", "3 F on 2 cations at 2.10 Å, -0.73 e", "1 O on 3 cations at 2.11 Å, -1.32 e"]}, "cell_A": [[5.039, 0.0, 0.0], [0.0, 5.061, 0.0], [0.0, 0.0, 20.4]], "fractional_positions": {"F": "0.0665 0.1488 0.6572; 0.5180 0.9653 0.6226; 0.5684 0.4622 0.6202; 0.0754 0.6056 0.5930; 0.0707 0.1160 0.4087; 0.5745 0.9664 0.3830; 0.5246 0.4645 0.3801; 0.0742 0.6583 0.3428", "Hf": "0.2587 0.2294 0.5796; 0.7137 0.2372 0.4497", "Zr": "0.7144 0.7368 0.5537; 0.2565 0.7300 0.4220", "O": "0.9201 0.1012 0.5319; 0.4439 0.4830 0.5022; 0.4433 0.9855 0.5007; 0.9177 0.6003 0.4695"}}, "notes_on_the_results": {"doubts": ["Any faces with which it leaves its phase are passed over, so its faces needn't be those that it has at other thicknesses.", "Its polar shift is only rough, and can be off by up to 40% of the crystal's. It's taken from its middle cations' bonded anions alone, as the film is too thin or too rearranged for their whole cages.", "No barrier towards the lower film was calculated, so this one may only rest on a shoulder on the way there.", "The bare film leaves this phase, so the energy of the change from it includes that, and is only rough. "]}, "run_times": ["a crystal's r²SCAN+rVV10 relaxation in VASP, with steps from PET-MAD, 5 runs (12 to 24 atoms): 246 to 776 s each on 16 vCPUs (AMD EPYC, Intel Xeon).", "a search of the faces with the learned potential PET-MAD, 5 runs (12 to 16 atoms): 78 to 151 s each on 16 vCPUs (AMD EPYC, Intel Xeon).", "a film's r²SCAN+rVV10 relaxation in VASP, with steps from PET-MAD, 6 runs (12 to 16 atoms): 193 to 730 s each on 8 vCPUs (AMD EPYC, Intel Xeon).", "relaxations with the learned potential PET-MAD, 4 runs (12 to 16 atoms): 29 to 41 s each on 8 vCPUs (AMD EPYC, Intel Xeon).", "a film's single points in VASP, in r²SCAN+rVV10, r²SCAN, PBEsol and the LDA, with Bader's charges by critic2, 2 runs (12 to 16 atoms): 181 to 335 s each on 8 vCPUs (AMD EPYC).", "a film's one-shot HSE06 single point in VASP, after one in r²SCAN+rVV10, 2 runs (12 to 16 atoms): 98 to 111 s each on 16 vCPUs (AMD EPYC, Intel Xeon).", "a film's HSE06 single point in VASP, after one in r²SCAN+rVV10, 2 runs (12 to 16 atoms): 376 to 725 s each on 16 vCPUs (AMD EPYC, Intel Xeon).", "a crystal's single points in VASP, in r²SCAN+rVV10, r²SCAN, PBEsol and the LDA, with Bader's charges by critic2 (12 atoms): 170 s on 8 vCPUs (AMD EPYC).", "a crystal's one-shot HSE06 single point in VASP, after one in r²SCAN+rVV10, 3 runs (12 atoms): 130 to 210 s each on 8 vCPUs (AMD EPYC).", "a crystal's HSE06 single point in VASP, after one in r²SCAN+rVV10 (12 atoms): 836 s on 16 vCPUs (AMD EPYC).", "a crystal's single points in VASP, in r²SCAN+rVV10, r²SCAN, PBEsol and the LDA, with Bader's charges by critic2, 2 runs (12 atoms): 169 to 322 s each on 16 vCPUs (AMD EPYC).", "a crystal's HSE06 single point in VASP, after one in r²SCAN+rVV10, 2 runs (12 atoms): 929 to 1,161 s each on 32 vCPUs (AMD EPYC).", "a molecule's r²SCAN+rVV10 relaxation in VASP, and its single points in the other functionals, 2 runs (2 to 3 atoms): 457 to 496 s each on 16 vCPUs (AMD EPYC)."]}